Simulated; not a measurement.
{"formula": "Cs3TaCl7", "space_group": "P4/mbm", "property": "Bader charges", "method": {"name": "r²SCAN+rVV10, with Bader's analysis of the density", "program": "our DFT code", "known_error": "In our tests on over 100 crystals, our DFT code's and VASP's mean charges of an element differed by 0.01 e in the median, and by about 0.3 e at most, in perchlorates, where our DFT code's match a calculation with all the electrons."}, "notes": ["Sites are numbered by element in the order of the structure's list, and are given only where an element's atoms differ by 0.05 e or more.", "A Bader charge is not an oxidation state: in a salt it's usually smaller, and in an alloy it also counts how the atoms share the space.", "Our own script averages the atoms' charges, and gives any maximum of the density on a bond between two like atoms of a non-metal or metalloid to those atoms.", "The values leave out spin–orbit coupling.", "The remaining notes are on the crystal's structure and ground state.", "Without a U, the gap in r²SCAN+rVV10 of a compound with moments on an open d shell can be several times too narrow.", "The magnetic orders were compared without spin–orbit coupling, which is strong on Ta, and can change which is lowest.", "r²SCAN+rVV10 can choose the wrong magnetic order, or give one to a crystal that really has none."], "caution": "The crystal's structure or ground state is in some doubt; see the notes after the results.", "structure": {"cell": {"a": 10.021, "c": 7.133}, "sites": [["Cs", "2a", 0, 0, 0], ["Cs", "4h", 0.1775, 0.6775, 0.5], ["Ta", "2d", 0, 0.5, 0], ["Cl", "2b", 0, 0, 0.5], ["Cl", "4g", 0.1708, 0.6708, 0], ["Cl", "8k", 0.3801, 0.8801, 0.2375]], "relaxed_in": "r²SCAN+rVV10", "starting_structure": "a calculated one from the Alexandria database"}, "values": {"mean_charges_e": {"Cs": 0.88, "Ta": 2.3, "Cl": -0.71}, "charges_of_unlike_sites_e": {"Cl1": -0.86, "Cl2": -0.69, "Cl3": -0.68}, "mean_basin_volumes_Å3": {"Cs": 38.7, "Ta": 12.0, "Cl": 32.8}}, "ground_state": {"method": "r²SCAN+rVV10", "program": "our DFT code", "energy_above_hull_meV_per_atom": 36, "magnetic_order": "ferromagnetic", "kind_of_order_is_decided_in_this_method": false}, "notes_on_the_results": {"notes": ["The remaining notes are on the crystal's structure and ground state.", "The magnetic order is undecided, since the lowest states are too close to rank with confidence. The spins lie 7.1 Å or more apart and hardly couple, so they would be paramagnetic at all but the lowest temperatures.", "The gap depends on the order: in r²SCAN+rVV10 and on the same k-points, another state, with opposed spins and no net moment, has a gap that is 0.13 eV wider."]}, "run_times": {"this_property": ["Our DFT code, r²SCAN+rVV10 single point with Bader charges (22 atoms, 72 k-points, spin-polarised): 56 s on 16 vCPUs (Intel Xeon)."]}}